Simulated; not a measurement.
{"formula": "Ag2WO4", "space_group": "Pnnm", "property": "relaxed structure and ground state", "method": {"name": "HSEsol", "program": "dft", "in_general": "The crystal is relaxed with density functional theory in a plane-wave PAW code, using HSEsol, a hybrid of PBEsol with a quarter of exact exchange at short range, with spin. DFT starts from a learned potential's guess (PET-MAD or PET-OMat) where that lies near the starting structure, and from the starting structure too where the guess goes far. A few collinear magnetic orders are tried wherever a moment survives, and the relaxation keeps the starting symmetry unless such an order lowers it. All this is at 0 K, for perfectly ordered crystals, without zero-point energy, spin–orbit coupling, a Hubbard U or long-range dispersion forces. Here r²SCAN relaxes each crystal first and searches its magnetic orders. HSEsol then relaxes it again on a coarser k-mesh, and its energy is corrected to the usual mesh by the change that r²SCAN shows between the two. In HSE06, where we tested it, that leaves an error of about 2 meV per atom in an insulator, and up to 20 in a metal. Where both functionals give a crystal no moments and a gap of over 0.15 eV, and r²SCAN shows that the coarser mesh displaces its structure, that is corrected in the same way.", "caveats": ["HSEsol keeps HSE06's screening length, which HSE06's authors chose partly by its agreement with 13 solids' measured band gaps, and this crystal may have been among them."]}, "values": {"volume_Å3_per_atom": 13.53, "density_g_per_cm3": 8.13, "formation_energy_eV_per_atom": -1.276, "band_gap_eV": 3.31, "least_direct_gap_eV": 3.38, "magnetic_order": "none"}, "structure": {"cell": {"a": 5.969, "b": 10.216, "c": 12.423}, "sites": [["Ag", "2a", 0, 0, 0], ["Ag", "2c", 0, 0.5, 0], ["Ag", "4e", 0, 0, 0.2988], ["Ag", "8h", 0.0088, 0.2477, 0.1629], ["W", "4f", 0, 0.5, 0.3595], ["W", "4g", 0.4933, 0.7321, 0], ["O", "4g", 0.2788, 0.3792, 0], ["O", "4g", 0.3401, 0.915, 0], ["O", "8h", 0.1744, 0.1777, 0.39], ["O", "8h", 0.1755, 0.6481, 0.3933], ["O", "8h", 0.1895, 0.4217, 0.2713]], "relaxed_in": "HSEsol", "starting_structure": "a calculated one from the Materials Project", "before_relaxation": {"space_group": "Pnn2", "cell": {"a": 5.95, "b": 11.164, "c": 12.305}, "sites": [["Ag", "2a", 0, 0, 0], ["Ag", "2a", 0, 0, 0.3267], ["Ag", "2a", 0, 0, 0.6621], ["Ag", "2b", 0, 0.5, 0.3111], ["Ag", "4c", 0.0132, 0.2458, 0.1433], ["Ag", "4c", 0.0204, 0.2378, 0.4981], ["W", "2b", 0, 0.5, 0.6748], ["W", "2b", 0, 0.5, 0.964], ["W", "4c", 0.0359, 0.2494, 0.8216], ["O", "4c", 0.1276, 0.8109, 0.9366], ["O", "4c", 0.1354, 0.8114, 0.7086], ["O", "4c", 0.1497, 0.5872, 0.8205], ["O", "4c", 0.1858, 0.5795, 0.5821], ["O", "4c", 0.1921, 0.5751, 0.0567], ["O", "4c", 0.1985, 0.3666, 0.709], ["O", "4c", 0.2005, 0.3657, 0.9319], ["O", "4c", 0.2111, 0.6539, 0.3179]]}}, "notes_on_the_results": {"notes": ["Relaxed Ag₂WO₄: space group Pnnm, 56 atoms in the primitive cell, 13.53 Å³ per atom, 8.13 g/cm³", "The crystal began in space group Pnn2 with 56 atoms in the primitive cell, and ended within 0.03 Å of this higher symmetry.", "Neighbours: Ag1 has 6 O (2 at 2.21 and 4 at 2.79 Å, the nearest two 180° apart). Ag2 has 6 O (2 at 2.07 and 4 at 2.99 Å, the nearest two 180° apart). Ag3 has 4 O (2 at 2.20 and 2 at 2.38 Å) and 2 Ag at 3.04 Å [AgO₄, with angles of 96, 106, 123 and 133°]. Ag4 has 5 O at 2.24 to 2.91 Å and 1 Ag at 3.04 Å [1 more O at 3.07 Å]. W1 has 6 O (2 at 1.77, 2 at 1.89 and 2 at 2.17 Å) [WO₆ octahedron, uneven bonds, angles 73 to 103°]. W2 has 6 O (3 at 1.77 to 1.78 and 3 at 2.08 to 2.11 Å) [WO₆ octahedron, uneven bonds, angles 73 to 103°]. O1 has 1 W at 1.77 Å and 3 Ag (1 at 2.07 and 2 at 2.91 Å). O2 has 3 W (1 at 2.08 and 2 at 2.17 Å) and 1 Ag at 2.21 Å. O3 has 1 W at 1.78 Å and 4 Ag (2 at 2.24 to 2.38 and 2 at 2.99 to 3.07 Å). O4 has 2 W at 1.89 and 2.11 Å and 2 Ag at 2.25 and 2.79 Å. O5 has 1 W at 1.77 Å and 3 Ag (1 at 2.20, 1 at 2.48 and 1 at 2.70 Å). The shortest W–W distance is 3.25 Å and Ag–W 3.45 Å.", "DFT ends in this structure both from the starting structure and from a learned potential's guess. Those two relaxations were in r²SCAN, from whose result HSEsol went on.", "Formation energy: −1.276 eV per atom, from fcc Ag (space group Fm-3m), bcc W (space group Im-3m) and O₂ molecules.", "Magnetism: no moments.", "r²SCAN had relaxed the crystal to 13.54 Å³ per atom.", "The first relaxation, in r²SCAN, raised the starting structure's symmetry, so HSEsol began with the higher symmetry.", "Band gap (HSEsol): 3.31 eV, indirect, from a point near k = (0.39, 0, 0) to a point near k = (0, 0.4, 0). The least direct gap is 3.38 eV, at Γ. On this structure r²SCAN's gap is 2.31 eV, and its least direct gap is 2.37 eV. Here k is in the reciprocal axes of the conventional cell."]}, "run_times": {"this_calculation": ["The learned potential PET-MAD, first guess at the structure, which DFT may not use (56 atoms): 23 s on 4 vCPUs (Intel Xeon).", "r²SCAN single point, 3 runs (56 atoms): from 23 s to 34 s (both of those: 12 k-points, spin-polarised) on 16 vCPUs (AMD EPYC), summing to 88 s.", "r²SCAN single point (56 atoms, 12 k-points): 20 s on 4 vCPUs (AMD EPYC).", "r²SCAN relaxation, 4 runs (56 atoms): from 31 s (8 k-points, 2 steps) to 92 s (12 k-points, 9 steps) on 16 vCPUs, summing to 3.7 min.", "HSEsol relaxation (56 atoms, 12 k-points, 12 steps): 43 min on 32 vCPUs (AMD EPYC).", "r²SCAN single point with band energies, 4 runs (56 atoms, 16 k-points): from 25 s (bands at 16 k-points) to 66 s (bands at 35 k-points) on 16 vCPUs, summing to 2.7 min.", "HSEsol single point with band energies (56 atoms, 8 k-points, bands at 4 k-points): 7.1 min on 32 vCPUs (AMD EPYC).", "Together these used 29 vCPU-hours."]}}